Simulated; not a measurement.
{"formula": "Ca2RhSb2", "space_group": "C2/m", "property": "orbital make-up of the electronic states", "method": {"name": "r²SCAN+rVV10, with Löwdin's projections of the states", "program": "our DFT code", "known_error": "In our tests on 61 crystals, our DFT code and VASP agreed within 0.05 eV on a centre and 1 point on a share nine times in ten, but another choice of orbitals often changes a share by 10 to 60% of itself, and typically moves a centre by 0.1 eV, or by 0.3 for an early metal's d and 0.7 for a metal's p."}, "notes": ["Our DFT code projects the states on free atoms' orbitals, made orthogonal by Löwdin's method, and our own script averages over energy, so counts and shares are approximate.", "A shell's centre is the mean energy of the middle 80% of its filled states, over all its element's atoms, and its marks are the means around their 10% and 90% points. Its count includes its share of the bonds, so a formally empty shell has one too.", "Energies are from the Fermi level, and states are counted down to −12 eV, or −17 for Sb 5s and Sb 5p. A shell may have gaps between its marks, so its centre is a mean and needn't be a level. Weight in a distant band can pull a mark far out, and the centre too.", "Densities of states are of both spins, and are converged to about 5%, except beside narrow peaks and in dips. Those at the Fermi level are averaged over about 0.1 eV, so beside a steep edge they take in its tail.", "The rest of the states lies in shells that aren't named, such as most elements' outer s, or in no orbital, as between the atoms. Most metals' empty p shells aren't projected on, so their neighbours' counts and shares take in part of that weight.", "The empty d shell of Ca is projected on for the shares, and not for the counts.", "The d shell of Ca is wide enough to take in part of the neighbours' states, so its weight at the Fermi level can be too high.", "These states are calculated without spin–orbit coupling, which would split Sb 5p."], "structure": {"cell": {"a": 10.99, "b": 4.599, "c": 10.975, "beta": 117.06}, "sites": [["Ca", "4i", 0.0061, 0, 0.3369], ["Ca", "4i", 0.1834, 0, 0.1154], ["Rh", "4i", 0.2774, 0, 0.6505], ["Sb", "4i", 0.3431, 0, 0.4389], ["Sb", "4i", 0.4824, 0, 0.1274]], "relaxed_in": "r²SCAN+rVV10", "starting_structure": "a calculated one from the Alexandria database"}, "values": {"filled_shells": {"Rh 4d": {"electrons_per_atom": 8.7, "centre_eV": -2.35, "lower_mark_eV": -4.1, "upper_mark_eV": -0.9}, "Sb 5s": {"electrons_per_atom": 1.7, "centre_eV": -9.94, "lower_mark_eV": -11.0, "upper_mark_eV": -6.4}, "Sb 5p": {"electrons_per_atom": 4.1, "centre_eV": -3.25, "lower_mark_eV": -5.0, "upper_mark_eV": -1.0}}, "states_at_the_fermi_level_per_eV_per_atom": 0.44, "mean_states_per_eV_per_atom_in_ranges_from_the_fermi_level": {"−1.5 to 0 eV": 0.53, "−0.3 to 0 eV": 0.41, "0 to 0.3 eV": 0.41, "0 to 1.5 eV": 0.43}, "shares_at_the_fermi_level_percent": {"Sb 5p": 33, "Rh 4d": 31, "Ca 3d": 26, "Sb 5s": 2, "the rest": 8}, "states_at_the_fermi_level_per_eV_per_atom_of_its_element": {"Ca 3d": 0.29, "Rh 4d": 0.68, "Sb 5s": 0.025, "Sb 5p": 0.36}}, "ground_state": {"method": "r²SCAN+rVV10", "program": "our DFT code", "energy_above_hull_meV_per_atom": 69, "magnetic_order": "none"}, "notes_on_the_results": {"notes": ["Within 1.5 eV of the Fermi level the density of states, per eV and atom and averaged over about 0.1 eV, is highest (0.89) at the lower end of that range. Within 1.5 eV of the Fermi level it is lowest (0.30) at +1.40 eV."]}, "run_times": {"this_property": ["Our DFT code, r²SCAN+rVV10 single point with density of states, 2 runs (10 atoms, 9×9×9 k-mesh, 16×16×16 k-mesh for the density of states): 1.9 to 2.2 min each on 16 vCPUs (AMD EPYC).", "Of these, the runs added for the analysis of the shells (methods run: r²SCAN+rVV10) used 30 vCPU-minutes.", "Of these, the runs added for the analysis of the Fermi level (methods run: r²SCAN+rVV10) used 35 vCPU-minutes.", "A calculation may also rest on runs that weren't added for it."]}}